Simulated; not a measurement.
{"formula": "LaNiAs2", "space_group": "Cmcm", "property": "Bader charges", "method": {"name": "r²SCAN, with Bader's analysis of the density", "program": "our DFT code", "known_error": "In our tests on over 100 crystals, our DFT code's and VASP's mean charges of an element differed by 0.01 e in the median, and by about 0.3 e at most, in perchlorates, where our DFT code's match a calculation with all the electrons."}, "notes": ["Sites are numbered by element in the order of the structure's list, and are given only where an element's atoms differ by 0.05 e or more.", "A Bader charge is not an oxidation state: in a salt it's usually smaller, and in an alloy it also counts how the atoms share the space.", "Our own script averages the atoms' charges, and gives any maximum of the density on a bond between two like atoms of a non-metal or metalloid to those atoms.", "Electrons between the atoms, as in an electride, count as an atom's unless the density has a maximum there."], "caution": "The crystal's structure or ground state is in some doubt; see the notes after the results.", "structure": {"cell": {"a": 4.311, "b": 15.936, "c": 4.596}, "sites": [["La", "4c", 0, 0.1078, 0.25], ["Ni", "4c", 0, 0.3122, 0.25], ["As", "4c", 0, 0.4607, 0.25], ["As", "4c", 0, 0.7488, 0.25]], "relaxed_in": "r²SCAN", "starting_structure": "a calculated one from the Alexandria database"}, "values": {"mean_charges_e": {"La": 1.6, "Ni": -0.1, "As": -0.75}, "charges_of_unlike_sites_e": {"As1": -0.88, "As2": -0.62}, "mean_basin_volumes_Å3": {"La": 21.5, "Ni": 13.2, "As": 22.1}}, "ground_state": {"method": "r²SCAN", "program": "our DFT code", "energy_above_hull_meV_per_atom": 56, "magnetic_order": "none"}, "notes_on_the_results": {"notes": ["The remaining notes are on the crystal's structure and ground state.", "Another structure of this formula, one from Alexandria in space group I-4m2, lies 13 meV per atom below the crystal."]}, "run_times": {"this_property": ["Our DFT code, r²SCAN single point with Bader charges (8 atoms, 576 k-points): 76 s on 4 vCPUs (Intel Xeon)."]}}